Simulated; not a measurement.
{"formula": "RbAgPb2Br6", "space_group": "R3", "property": "relaxed structure and formation energy", "method": {"name": "r²SCAN+rVV10", "program": "dft"}, "notes": ["A learned potential took the relaxation's first steps, and DFT finished it. No distortion of lower symmetry was looked for, except any that an order of spins or orbitals brings, so the crystal may be unstable against one.", "The values with spin–orbit coupling rest on a further run, with no atom moved. All the others leave it out. In our tests on four compounds of Pb, formation energies lay 0.12 eV per atom below measured enthalpies on average without the coupling, and 0.03 below with it.", "The hull is built from a list of measured and predicted phases of these elements, in the same method. Most of those were relaxed by a learned potential and then loosely by DFT, which in a few left the potential's cell as it was.", "In our tests the cohesive energies of 22 transition metals missed by 0.4 eV per atom on average, and a compound carries its elements' errors in proportion.", "Without spin–orbit coupling, which lowers free atoms of Tl, Pb, Bi and Po, the cohesive energy is too high.", "A label such as Pb1 counts that element's sites, in the structure's order.", "The formation energy is relative to bcc Rb, fcc Ag, fcc Pb and solid Br₂.", "Our list of phases has no other structure of this formula, so none was compared.", "r²SCAN+rVV10 puts Cu's and Ag's filled d levels too high, so such a compound's gap is typically 1 to 2 eV too narrow, and can close.", "With spin–orbit coupling a gap in r²SCAN+rVV10 is usually too narrow, so it needn't be nearer the real one than the gap without."], "values": {"formation_energy_eV_per_atom": -1.07, "energy_above_hull_meV_per_atom": 76, "cohesive_energy_eV_per_atom": 2.98, "band_gap_eV": 2.95, "gap_is_direct": false, "least_direct_gap_eV": 3.06, "density_g_per_cm3": 5.15, "volume_Å3_per_atom": 35.08, "magnetic_order": "none", "formation_energy_with_spin_orbit_eV_per_atom": -1.013, "band_gap_with_spin_orbit_eV": 1.98, "least_direct_gap_with_spin_orbit_eV": 2.03, "dimensions_of_bonding": 3, "is_polar": true, "nearest_neighbours_Å": {"Ag–Br": 2.86, "Pb–Br": 2.96, "Rb–Br": 3.28}, "neighbours": {"Rb": "6 Br (3 at 3.28 and 3 at 3.52 Å) [RbBr₆ octahedron, angles 77 to 111°]", "Ag": "6 Br (3 at 2.86 and 3 at 2.96 Å) [AgBr₆ octahedron, angles 80 to 99°]", "Pb1": "6 Br (3 at 3.01 and 3 at 3.03 Å) [PbBr₆ octahedron, angles 78 to 100°]", "Pb2": "6 Br (3 at 2.96 and 3 at 3.07 Å) [PbBr₆ octahedron, angles 80 to 97°]", "Br1": "1 Ag at 2.86 Å, 2 Pb at 3.01 and 3.07 Å and 1 Rb at 3.52 Å", "Br2": "2 Pb at 2.96 and 3.03 Å, 1 Ag at 2.96 Å and 1 Rb at 3.28 Å"}, "lowest_mixture_of_other_formulas": [{"formula": "RbPb2Br5", "space_group": "I4/mcm", "share_of_atoms": 0.8, "formation_energy_eV_per_atom": -1.324, "structure_is_from": "the Materials Project"}, {"formula": "AgBr", "space_group": "Fm-3m", "share_of_atoms": 0.2, "formation_energy_eV_per_atom": -0.436, "structure_is_from": "the Materials Project"}], "energy_above_that_mixture_meV_per_atom": 76}, "structure": {"cell": {"a": 7.709, "c": 20.451}, "sites": [["Rb", "3a", 0, 0, 0], ["Ag", "3a", 0, 0, 0.4802], ["Pb", "3a", 0, 0, 0.2814], ["Pb", "3a", 0, 0, 0.7948], ["Br", "9b", 0.013, 0.332, 0.5468], ["Br", "9b", 0.0223, 0.607, 0.05]], "relaxed_in": "r²SCAN+rVV10", "before_relaxation": {"source": "a calculated one from the Alexandria database", "space_group": "R3", "cell": {"a": 7.832, "c": 20.903}, "sites": [["Rb", "3a", 0, 0, 0], ["Ag", "3a", 0, 0, 0.4833], ["Pb", "3a", 0, 0, 0.2827], ["Pb", "3a", 0, 0, 0.7933], ["Br", "9b", 0.0098, 0.3374, 0.5458], ["Br", "9b", 0.0251, 0.6088, 0.0517]]}}, "notes_on_the_results": {"notes": ["Through its 6 Br, Ag shares a face with 1 Pb, edges with 3 Pb, and corners with 3 Pb. Through its 6 Br, Pb1 shares a face with 1 Ag, and corners with 3 Ag and 6 Pb (Pb–Br–Pb 127 to 149°). Through its 6 Br, Pb2 shares edges with 3 Ag, and corners with 6 Pb (Pb–Br–Pb 127 to 149°). That count leaves out Rb.", "No moments survive from a start with parallel spins.", "The band gap is indirect, from Γ to a point near k = (0.19, −0.15, 0.5). At their nearest, the two edges' k-points lie 0.22 Å⁻¹ apart. The least direct gap lies at a point near k = (0.09, −0.07, 0.17). Here k is in the reciprocal axes of the conventional cell."], "on_the_method": {"known_error": "On compounds with a large volume per atom in our tests, it missed measured formation enthalpies by 0.06 eV per atom and volumes by 1.7% on average. Its competing phases and elements may have used any of our builds. Put on one zero, their energies agreed within 0.13 meV per atom in nine of ten, but about one magnetic run in fifty ended in another state."}}, "run_times": {"relaxation_and_ground_state": ["The learned potential PET-MAD, first guess at the structure, which DFT may not use (10 atoms): 13 s on 4 vCPUs (AMD EPYC).", "r²SCAN+rVV10 single point, 2 runs (10 atoms): 4 s (16 k-points) and 16 s (3×3×3 k-mesh, spin-polarised) on 4 vCPUs.", "r²SCAN+rVV10 relaxation (10 atoms, 3×3×3 k-mesh, 8 steps): 18 s on 4 vCPUs (Intel Xeon).", "r²SCAN+rVV10 relaxation (10 atoms, 5×5×5 k-mesh, 2 steps): 9 s on 16 vCPUs (AMD EPYC).", "r²SCAN+rVV10 single point with band energies, 3 runs (10 atoms, 3×3×3 k-mesh): from 6 s (bands at 53 k-points) to 9 s (bands at 45 k-points) on 16 vCPUs, summing to 23 s.", "r²SCAN+rVV10 single point with band energies, 3 runs (10 atoms, 3×3×3 k-mesh): from 7 s (bands at 8 k-points) to 12 s (bands at 21 k-points) on 4 vCPUs, summing to 29 s.", "r²SCAN+rVV10+SOC single point with band energies, 2 runs (10 atoms, 16 k-points): 13 s (with a search for the band edges over many further k-points) and 15 s (bands at 11 k-points) on 16 vCPUs (Intel Xeon).", "Together these used 21 vCPU-minutes."]}}